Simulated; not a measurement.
{"property": "binding of a point defect to a dislocation", "host": "AlAs", "host_structure": "zinc-blende", "dislocation": "30° Shockley partial", "burgers_vector": "1/6⟨112⟩, 2.32 Å long", "line": "⟨110⟩", "glide_plane": "{111}", "core": "As core", "form": "glide set, with its core atoms paired along the line", "defect": "Si in place of Al", "series": ["Substitutes for Al, and its vacancy, at the 30° Shockley partial (As core) in AlAs, by defect", "Si in place of Al at the dislocations of AlAs, by dislocation"], "definition": "The defect's energy in the perfect crystal less that at its best place found at the core, each over the same cell without it, so that a positive value means attraction. The defect is defined by the atoms added and removed, and may take any shape. The main value has the Fermi level at the middle of each method's own gap, and on each side the charge that HSE06 makes stable there, among those found. The cores' own bands keep their filling.", "cell": "A periodic cell of 576 atoms, 16.1 Å long along the line, has two straight dislocations of opposite sign, joined by a ribbon of intrinsic stacking fault. Each lies 19 Å from the nearest other, and the cell was strained to cancel its mean stress, except along the line. The two cores are chemically unlike, and can carry opposite charges, which shifts each one's electrostatic potential. One dislocation takes the defect.", "method": "Plane-wave PAW DFT in our DFT code, at 0 K, with no vibrations or spin–orbit coupling. Every run has a cutoff of 330 eV (the middle of its fade, and below the program's default for many elements), with our DFT code's larger frozen core for As, and Gaussian smearing of 0.01 eV. r²SCAN relaxed the structures, at its own lattice. The values in HSE06 and a dielectric-dependent r²SCAN hybrid (12.1% exact exchange, which is 1/ε∞ in r²SCAN) are single points on those. Each supercell's energy follows our DFT code's search for lower electronic states, magnetic ones included. The reference is a perfect supercell of 576 atoms with the same length along the line. Forces are under 0.02 eV/Å, at the k-point (¼, ¼, ¼). Charged cells have Kumagai and Oba's correction, with r²SCAN's static permittivity (a mean of 10.3), and the two cells are aligned by the potential at the atoms farthest from the cores. A charge counts only where our own test finds its carriers bound to the defect, and not spread through the cell or along a core. A carrier that only a hybrid's own relaxation would trap is missed.", "search": "At the core the learned potential PET-MAD made 67 relaxations, from unlike sites and from random leaps. At each charge of the main search another learned potential relaxed 47 starts. DFT relaxed 29 structures: the lowest of those and some sites picked for their strain or bonding, and at other charges its own lowest and some with a bond opened. The perfect crystal was searched likewise, with 10 in DFT.", "known_errors": "This kind of calculation missed its small check against measurements. In Si, r²SCAN binds neutral O 44% and neutral B 90% more strongly than measured, and neutral Au 53% more weakly, though measurements average over sites. A weaker check of sites, mostly against images of nitride alloys, passed with 9 of 10: in eight cases in GaN, AlN and diamond (four from one experiment) r²SCAN puts the solute on the observed side of the core, as its size alone would, and in GaN it picks the dislocation that gathers more Al, but not the one that gathers more Mg. Binding energies in other hosts, and the charge levels, are unchecked. In 15 repeats, a cell with 1.8 times the atoms changed r²SCAN's binding by 0.025 eV (3%) on average, and by up to 0.08 eV (20%) for a charged dopant in GaAs. In 5, a longer line changed it by 0.016 eV (1%) on average. In 29 random cases, two searches from different seeds, one twice as wide and neither with exchanges of atoms, gave main values within 0.05 eV in 25. For a vacancy and an interstitial in SiC they differed by 0.6 and 0.7 eV (19 and 66%). In 6 cases the energy at some charge differed by over 0.1 eV, so the other charges and the levels are less sure. On 67 bindings in 14 semiconductors, r²SCAN in VASP differed by 0.024 eV (2%) on average, and at most by 0.18 eV (43%), for Cu in InP. That leaves out five in which VASP ended in another spin state, and those in which it gave no value. In 58 tests of r²SCAN, PBEsol and RPBE on small cells, these settings gave forces within 0.5% of those at 600 eV with the default cores.", "doubts": ["A charged defect's binding here includes the electrostatic potential of a charged line, which depends on the distance to the other core, and in a real crystal on its screening.", "Some of these results are doubtful; see the notes after them."], "charge": {"at_the_core": 1, "in_the_perfect_crystal": 1}, "binding_energy_eV": {"r²SCAN": 0.07, "HSE06": 0.07, "dielectric-dependent r²SCAN hybrid": 0.07}, "agreement": "All find attraction. They span 0.00 eV, or 0% of their mean size.", "by_charge": {"+1": {"r²SCAN at the core": "4 As at 2.35–2.39 Å, 0.0 μB", "r²SCAN in the perfect crystal": "4 As at 2.39–2.40 Å, 0.0 μB", "binding_eV": {"r²SCAN": 0.07, "HSE06": 0.07}}, "0": {"r²SCAN at the core": "4 As at 2.32–2.41 Å, 1.0 μB", "r²SCAN in the perfect crystal": "leaves electrons in a band"}, "−1": {"r²SCAN at the core": "4 As at 2.31–2.42 Å, 0.0 μB", "r²SCAN in the perfect crystal": "3 As + 3 Al at 2.40–2.96 Å, 0.0 μB, and metastable, as freeing carriers to a band gains 0.19 eV"}, "−2": {"r²SCAN at the core": "4 As at 2.31–2.41 Å, 1.0 μB, but not stable while the clean core is neutral, so the core itself may hold these carriers", "r²SCAN in the perfect crystal": "not calculated"}, "−3": {"r²SCAN at the core": "4 As at 2.36–2.46 Å, 0.0 μB, but not stable while the clean core is neutral, so the core itself may hold these carriers", "r²SCAN in the perfect crystal": "leaves electrons in a band"}}, "charge_levels": {"about": "Transitions between the charges that count, in eV above the perfect crystal's valence edge, so with no shallow, hydrogen-like ones. HSE06 has only the charges that r²SCAN makes stable in or near its gap, at the core or in the crystal. The core's are given only within the window in which the clean core stays neutral, as judged by the clean array's bands and by opening a bond to trap two carriers.", "r²SCAN": {"crystal's_gap": 1.81, "in_the_perfect_crystal": "none found", "window": [0.69, 1.05], "at_the_core": {"+1/−1": 0.76}, "binding_eV_with_the_Fermi_level_at_the_window's_ends": [0.07, 0.65]}, "HSE06": {"crystal's_gap": 2.09, "in_the_perfect_crystal": "none found", "window": [0.68, 1.34], "at_the_core": {"+1/−1": 1.04}, "binding_eV_with_the_Fermi_level_at_the_window's_ends": [0.07, 0.66]}}, "by_place": {"about": "r²SCAN's binding at each unlike place that it relaxed, with the charge +1 there and in the perfect crystal. It leaves out 1 where the defect didn't hold that charge or the other dislocation changed, which may be lower.", "columns": ["x from the core's middle (Å)", "y", "the clean site's volume (% over the crystal's)", "nearest atoms", "binding (eV)"], "rows": [[1.0, -6.6, -2.7, "4 As at 2.35–2.39 Å", 0.07], [-8.9, 10.0, 0.1, "4 As at 2.39–2.40 Å", 0.02, "between the dislocations"], [5.4, 0.1, -1.6, "4 As at 2.35–2.40 Å", 0.0], [-3.7, -3.2, -0.4, "4 As at 2.36–2.42 Å", -0.1], [-0.2, -3.3, 0.6, "4 As at 2.38–2.42 Å", -0.11], [2.0, 0.1, -0.8, "4 As at 2.37–2.43 Å", -0.13], [-2.4, 0.1, -0.1, "4 As at 2.36–2.44 Å", -0.14], [1.9, 0.1, 7.8, "4 As at 2.40–2.48 Å", -0.41]]}, "structures_in_r²SCAN": {"about": "Of the main states. Atoms are given in Å from the guest, with z along the line, and at the core y normal to {111}. The crystal's nearest neighbours are 2.46 Å apart. A Löwdin charge depends on its basis, and suits only a comparison of the two places.", "clean_core": {"period_ang": 8.03, "in_8.03_ang_of_line": {"rings_of_3_4_5_or_7_atoms": {"5": 3}, "atoms_without_their_four_usual_neighbours": {"As bonded to 3 Al and 1 As": 2}}, "shortest_and_longest_bonds_ang": {"Al–As": [2.41, 2.55], "As–As": [2.53, 2.53]}, "least_and_greatest_bond_angle_deg": [91, 125]}, "at_the_core": {"ang_from_the_core's_middle": 6.7, "side": "the extra half-plane's (compressed)", "clean_site's_Voronoi_volume_percent_over_the_crystal's": -2.7, "clean_site's_neighbours": {"As": 4}, "electron's_potential_energy_at_the_clean_site_over_the_far_atoms'_eV": 0.05, "nearest_atoms": "4 As at 2.35–2.39 Å", "ang_off_its_site": 0.03, "host_atoms_that_moved_over_0.3_bonds": 0, "Lowdin_charge_e": 0.41, "moment_added_to_the_cell_muB": 0.0, "charge_correction_eV": 0.07, "atoms": ["Si 0.00 0.00 0.00", "As 0.02 2.35 0.00", "As 1.11 -0.71 1.97", "As -2.27 -0.72 0.11", "As 1.10 -0.71 -2.00", "Al 1.14 -3.20 1.97", "Al 3.46 0.13 1.86", "Al -2.31 -3.20 0.09", "Al 1.14 -3.20 -2.03", "Al -1.22 3.26 -1.90", "Al -3.49 0.08 -1.89", "Al -1.20 3.25 1.96", "Al -0.08 0.15 -4.01", "Al -0.08 0.15 4.03", "Al 3.45 0.12 -2.13", "Al 2.30 3.34 -0.19", "Al -3.49 0.09 2.16"]}, "in_the_perfect_crystal": {"nearest_atoms": "4 As at 2.39–2.40 Å", "ang_off_its_site": 0.0, "host_atoms_that_moved_over_0.3_bonds": 0, "Lowdin_charge_e": 0.41, "moment_added_to_the_cell_muB": 0.0, "charge_correction_eV": 0.07, "atoms": ["Si 0.00 0.00 0.00", "As -2.26 -0.80 0.00", "As 0.00 2.39 0.00", "As 1.13 -0.80 1.96", "As 1.13 -0.80 -1.96", "Al -1.17 3.26 -2.03", "Al -3.47 0.02 -2.03", "Al -3.47 0.02 2.03", "Al 3.49 0.02 1.99", "Al -1.17 3.26 2.03", "Al 3.49 0.02 -1.99", "Al 1.15 -3.30 1.99", "Al 1.15 -3.30 -1.99", "Al -2.29 -3.30 0.00", "Al 2.35 3.26 0.00", "Al -0.03 0.02 -4.02", "Al -0.03 0.02 4.02"]}}, "notes_on_the_results": {"doubts": ["At the main charge, a state 0.12 eV lower in r²SCAN was set aside, as the other dislocation's bonds had changed in it."]}, "run_times": ["r²SCAN relaxation of the host alone in the dipole's cell, with a search for lower electronic states, in our DFT code (576 atoms): 28 s on one H100.", "a search of a defect's sites and shapes, with the learned potential PET-MAD, 2 runs (576 atoms): 170 to 269 s each on 16 vCPUs (AMD EPYC, Intel Xeon).", "r²SCAN relaxation of the defect in the dipole's cell, with a search for lower electronic states, in our DFT code, 29 runs (576 atoms): 28 to 64 s each on one H100.", "relaxations with a learned potential, and not DFT, 9 runs (576 atoms): 5 to 16 s each on one shared H100.", "r²SCAN relaxation of the host after the guest has left, in the dipole's cell, with a search for lower electronic states, in our DFT code, 6 runs (576 atoms): 33 to 47 s each on one H100.", "HSE06 single point of the defect in the dipole's cell, with a search for lower electronic states, in our DFT code, 3 runs (576 atoms): 48 to 50 s each on one H100.", "HSE06 single point of the host alone in the dipole's cell, with a search for lower electronic states, in our DFT code (576 atoms): 48 s on one H100.", "r²SCAN relaxation of carriers that the clean core traps, in the dipole's cell, with a search for lower electronic states, in our DFT code, 2 runs (576 atoms): 32 to 42 s each on one H100.", "HSE06 single point of carriers that the clean core traps, in the dipole's cell, with a search for lower electronic states, in our DFT code (576 atoms): 60 s on one H100.", "dielectric-dependent r²SCAN hybrid single point of the defect in the dipole's cell, with a search for lower electronic states, in our DFT code (576 atoms): 67 s on one H100.", "dielectric-dependent r²SCAN hybrid single point of the host alone in the dipole's cell, with a search for lower electronic states, in our DFT code (576 atoms): 67 s on one H100.", "r²SCAN relaxation of the host alone in the perfect supercell, with a search for lower electronic states, in our DFT code (576 atoms): 24 s on one H100.", "r²SCAN relaxation of the defect in the perfect supercell, with a search for lower electronic states, in our DFT code, 10 runs (576 atoms): 27 to 70 s each on one H100.", "HSE06 single point of the defect in the perfect supercell, with a search for lower electronic states, in our DFT code, 2 runs (576 atoms): 47 to 50 s each on one H100.", "HSE06 single point of the host alone in the perfect supercell, with a search for lower electronic states, in our DFT code (576 atoms): 50 s on one H100.", "dielectric-dependent r²SCAN hybrid single point of the defect in the perfect supercell, with a search for lower electronic states, in our DFT code (576 atoms): 68 s on one H100.", "dielectric-dependent r²SCAN hybrid single point of the host alone in the perfect supercell, with a search for lower electronic states, in our DFT code (576 atoms): 72 s on one H100."]}